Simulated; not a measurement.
{"formula": "Ca3Cu2Al9", "space_group": "Immm", "property": "plasma frequency and Fermi velocity", "method": {"name": "r²SCAN", "program": "The DFT code and BoltzTraP2 26.3.1", "known_error": "In our tests on 28 metals, its plasma frequencies missed the measured ones by 13% in the median and were mostly too high, most of all in the magnets Fe and FeSn, at 1.7 and 2.6 times the measured."}, "notes": ["BoltzTraP2 interpolated the bands from 350 irreducible k-points. The sums over the Fermi surface are at 300 K, without spin–orbit coupling. The plasma frequency is Drude's, unscreened. All electrons are taken to have one mean free path λ, which isn't calculated. Correlations that make electrons heavier are left out."], "values": {"plasma_frequency_eV": 4.28, "rms_fermi_velocity_1e5_m_per_s": 6.6, "resistivity_times_mean_free_path_1e-16_ohm_m2": 18.4, "lowest_plasma_frequency_eV": 3.58, "highest_plasma_frequency_eV": 4.74, "resistivity_times_mean_free_path_along_best_axis_1e-16_ohm_m2": 15.1, "resistivity_times_mean_free_path_along_worst_axis_1e-16_ohm_m2": 24.8}, "structure": {"cell": {"a": 4.301, "b": 10.08, "c": 12.365}, "sites": [["Ca", "2a", 0, 0, 0], ["Ca", "4i", 0, 0, 0.3094], ["Cu", "4h", 0, 0.2119, 0.5], ["Al", "2d", 0.5, 0, 0.5], ["Al", "8l", 0, 0.2819, 0.1242], ["Al", "8l", 0, 0.3644, 0.3391]], "relaxed_in": "r²SCAN", "starting_structure": "a calculated one from the Alexandria database"}, "ground_state": {"method": "r²SCAN", "program": "dft", "energy_above_hull_meV_per_atom": 65, "magnetic_order": "none"}, "notes_on_the_results": {"notes": ["The plasma frequency is 4.74 eV along a, 4.44 along b and 3.58 along c, with a root mean square of 4.28. On their own k-mesh, these sums have 0.31 states per eV and atom at the Fermi level.", "The resistivity times λ is 15.1 × 10⁻¹⁶ Ω m² along a, 17.7 along b and 24.8 along c, with a harmonic mean of 18.4."]}, "run_times": {"this_property": ["r²SCAN single point with band energies, 5 runs (14 atoms, 160 k-points): from 8 s (bands at 54 k-points) to 15 s (bands at 320 k-points) on 16 vCPUs (AMD EPYC), summing to 59 s.", "BoltzTraP2, band interpolation and Boltzmann transport, 3 runs (14 atoms): from 5 s (7 bands, 54 irreducible k-points) to 6 s (7 bands, 350 irreducible k-points) on 4 vCPUs (AMD EPYC), summing to 16 s.", "Together these used 17 vCPU-minutes."]}}